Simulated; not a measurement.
{"formula": "ScRh", "space_group": "Pm-3m", "property": "relaxed structure and ground state", "method": {"name": "rVV10", "program": "VASP 6.6.1", "in_general": "The crystal is relaxed with density functional theory in VASP, a plane-wave PAW code, using rVV10, a nonlocal van der Waals functional, with spin. DFT starts from a learned potential's guess (PET-MAD or PET-OMat) where that lies near the starting structure, and from the starting structure too where the guess goes far. A few collinear magnetic orders are tried wherever a moment survives, and the relaxation keeps the starting symmetry unless such an order lowers it. All this is at 0 K, for perfectly ordered crystals, without zero-point energy, spin–orbit coupling or a Hubbard U. VASP gives the energies, forces and stresses, and our own optimiser moves the atoms and the cell, with the stress corrected for the finite cutoff."}, "structure": {"cell": {"a": 3.244}, "sites": [["Sc", "1a", 0, 0, 0], ["Rh", "1b", 0.5, 0.5, 0.5]], "relaxed_in": "rVV10", "starting_structure": "a measured one from the Crystallography Open Database", "before_relaxation": {"space_group": "Pm-3m", "cell": {"a": 3.204}, "sites": [["Sc", "1a", 0, 0, 0], ["Rh", "1b", 0.5, 0.5, 0.5]]}}, "values": {"volume_Å3_per_atom": 17.07, "density_g_per_cm3": 7.19, "formation_energy_eV_per_atom": -1.027, "band_gap_eV": 0.0, "magnetic_order": "none"}, "measured": ["Measured at an unlisted temperature: a = 3.204 Å (Dwight et al., Acta Crystallographica 18, 835, 1965; COD 2310892). The relaxed volume is 3.8% larger."], "notes_on_the_results": {"notes": ["Relaxed ScRh: space group Pm-3m, 2 atoms in the primitive cell, 17.07 Å³ per atom, 7.19 g/cm³", "Neighbours: Sc has 8 Rh at 2.81 Å and 6 Sc at 3.24 Å. Rh has 8 Sc at 2.81 Å and 6 Rh at 3.24 Å.", "Formation energy: −1.027 eV per atom, from hcp Sc (space group P6_3/mmc) and fcc Rh (space group Fm-3m).", "Magnetism: no moments. No lower state came from starting with parallel spins.", "Band gap (rVV10): none, so it is a metal. The density of states at the Fermi level, averaged over about 0.1 eV, is 0.33 per eV per atom."]}, "run_times": {"this_calculation": ["VASP, rVV10 single point, 3 runs (2 atoms, light settings): from 13 s (1,372 k-points) to 38 s (1,372 k-points, spin-polarised) on 16 vCPUs, summing to 70 s.", "The learned potential PET-OMat, finite-difference Hessian to precondition DFT's relaxation, 2 runs (2 atoms): 9 s each on 4 vCPUs (AMD EPYC).", "VASP, rVV10 relaxation, 2 runs (2 atoms, 3 steps): 46 s (1,372 k-points) and 79 s (3,456 k-points) on 16 vCPUs.", "VASP, rVV10 single point with band energies (2 atoms, 1,372 k-points, bands at 140 k-points): 30 s on 16 vCPUs (Intel Xeon).", "Together these used 61 vCPU-minutes."]}}